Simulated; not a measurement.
{"formula": "Cs2MnSnS4", "space_group": "Fddd", "property": "refractive index and optical absorption", "method": {"name": "r²SCAN+rVV10 by independent particles, moved to HSE06's gap, without excitons, local fields, phonons or spin–orbit coupling", "program": "dft", "known_error": "We have no test on magnets, and in our tests on 54 other crystals with direct gaps over 1.2 eV, it missed the refractive index measured below the gap by 3% on average."}, "notes": ["In a magnet one shift for all transitions is crude, and those within an ion's own shell, which colour many such crystals, are missing.", "The onsets share the error of HSE06's gap. In our tests on eight chalcogenides of divalent manganese, HSE06 missed the measured gap by 0.3 eV on average, and was about 1 eV too narrow in the one oxide.", "The remaining notes are on the crystal's structure and ground state.", "Without a U, the gap in r²SCAN+rVV10 of a compound with moments on an open d shell can be several times too narrow.", "r²SCAN+rVV10 can choose the wrong magnetic order, or give one to a crystal that really has none."], "caution": "Some of these results are doubtful; see the notes after them.", "structure": {"origin_choice": 2, "cell": {"a": 6.132, "b": 13.853, "c": 24.158}, "sites": [["Cs", "16g", 0.125, 0.125, 0.4457], ["Mn", "8a", 0.125, 0.125, 0.125], ["Sn", "8b", 0.125, 0.125, 0.625], ["S", "32h", 0.1197, 0.2791, 0.9295]], "relaxed_in": "r²SCAN+rVV10", "starting_structure": "a calculated one from the Alexandria database"}, "values": {"refractive_index_at_long_wavelengths": 2.0, "electronic_permittivity": 3.98, "refractive_index_at_589_nm": 2.07, "refractive_index_at_589_nm_by_polarisation": {"along a": 2.14, "along b": 2.02, "along c": 2.03}, "birefringence_at_long_wavelengths": 0.108, "birefringence_at_589_nm": 0.123, "abbe_number": 19, "onset_of_direct_absorption_at_1_per_μm_eV": 3.28, "onset_above_band_gap_eV": 0.11, "onset_of_direct_absorption_at_10_per_μm_eV": 4.71, "direct_absorption_at_589_nm_per_μm": 0, "efficiency_of_an_ideal_solar_cell_0.5_μm_thick_by_direct_absorption_percent": 2.2}, "ground_state": {"method": "r²SCAN+rVV10", "program": "dft", "energy_above_hull_meV_per_atom": 18, "magnetic_order": "antiferromagnetic"}, "notes_on_the_results": {"notes": ["Every transition is moved up by 0.94 eV, which makes the least direct gap 3.16 eV, as in HSE06. That is also its band gap.", "The transition across r²SCAN+rVV10's least direct gap is weak: its Kane energy 2|p|²/m is 0.32 eV, as a mean over polarisations (0.00 along a, 0.60 along b and 0.37 along c). That is summed over the 2 transitions within about 0.03 eV of the lowest. The first transition at that point whose mean Kane energy is 1 eV or more lies 1.50 eV higher.", "Some polarisation reaches 1 per μm at 3.23 eV, and at 3.65 eV all of them do, a spread of 0.42 eV. By axis, it is first reached at 3.65 eV along a, 3.26 eV along b and 3.23 eV along c.", "Up to 10 eV, the mean ε₂, smoothed by 0.1 eV, has peaks of 3.9 at 5.7 eV, 6.0 at 7.0 eV and 5.3 at 8.5 eV.", "Sunlight (AM1.5G) offers 1.2 mA/cm² above the band gap of 3.16 eV, of which a film 500 nm thick on a mirror, with no reflection at its front, absorbs 0.8. With only the radiative loss of a perfect absorber with that gap, a film's efficiency would be 2.2%.", "The order of its spins splits polarisations that the given structure makes alike, so the spread of the onsets is unsure, and the birefringence may owe something to that order."]}, "run_times": {"this_property": ["HSE06 single point with band energies (32 atoms, 6 k-points, bands at 6 k-points, spin-polarised): 98 s on 32 vCPUs (Intel Xeon).", "r²SCAN+rVV10 single point with independent-particle optics (32 atoms, 48 k-points, 339 bands, k·p interpolation between the k-points, spin-polarised): 5.3 min on 16 vCPUs (Intel Xeon).", "r²SCAN+rVV10 single point with independent-particle optics (32 atoms, 48 k-points, 1 k-point for the optics, 82 empty bands, spin-polarised): 2.0 min on 16 vCPUs (Intel Xeon).", "Together these used 2.8 vCPU-hours."]}}